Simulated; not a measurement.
{"formula": "NaLiNpSe3", "space_group": "P2_1/m", "property": "Bader charges", "method": {"name": "r²SCAN+rVV10, with Bader's analysis of the density", "program": "our DFT code", "known_error": "In our tests on over 100 crystals, our DFT code's and VASP's mean charges of an element differed by 0.01 e in the median, and by about 0.3 e at most, in perchlorates, where our DFT code's match a calculation with all the electrons."}, "notes": ["Sites are numbered by element in the order of the structure's list, and are given only where an element's atoms differ by 0.05 e or more.", "A Bader charge is not an oxidation state: in a salt it's usually smaller, and in an alloy it also counts how the atoms share the space.", "Our own script averages the atoms' charges, and gives any maximum of the density on a bond between two like atoms of a non-metal or metalloid to those atoms.", "The values leave out spin–orbit coupling.", "The remaining notes are on the crystal's structure and ground state.", "A partly filled 5f shell has several states in r²SCAN, and a calculation can end in one that is up to 0.1 eV per atom above the lowest, with another gap and another ranking of the magnetic orders.", "The ground state's moments on neptunium are the spins alone, without the orbital moments that spin–orbit coupling brings. The real moments on neptunium, and their order, may be quite different, or they may vanish.", "r²SCAN puts the filled 5f levels of neptunium too high and the empty ones too low, so the real gap may be much wider than r²SCAN's.", "r²SCAN+rVV10 can choose the wrong magnetic order, or give one to a crystal that really has none."], "caution": "The crystal's structure or ground state is in some doubt; see the notes after the results.", "values": {"mean_charges_e": {"Na": 0.85, "Li": 0.9, "Np": 1.9, "Se": -1.22}, "charges_of_unlike_sites_e": {"Se1": -1.3, "Se2": -1.18, "Se3": -1.18}, "mean_basin_volumes_Å3": {"Na": 9.3, "Li": 4.1, "Np": 20.3, "Se": 37.0}}, "structure": {"cell": {"a": 7.13, "b": 4.152, "c": 9.777, "beta": 91.52}, "sites": [["Na", "2e", 0.0834, 0.25, 0.1781], ["Li", "2e", 0.7814, 0.25, 0.4831], ["Np", "2e", 0.4089, 0.25, 0.8138], ["Se", "2e", 0.089, 0.25, 0.6598], ["Se", "2e", 0.4342, 0.25, 0.3372], ["Se", "2e", 0.7282, 0.25, 0.0061]], "relaxed_in": "r²SCAN+rVV10", "starting_structure": "a calculated one from the Alexandria database"}, "ground_state": {"method": "r²SCAN+rVV10", "program": "our DFT code", "energy_above_hull_meV_per_atom": 28, "magnetic_order": "antiferromagnetic"}, "notes_on_the_results": {"notes": ["The remaining notes are on the crystal's structure and ground state.", "The crystal's relaxation moved far from the starting structure."]}, "run_times": {"this_property": ["Our DFT code, r²SCAN+rVV10 single point with Bader charges (24 atoms, 72 k-points, spin-polarised): 4.5 min on 16 vCPUs (AMD EPYC)."]}}